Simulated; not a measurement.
{"formula": "KNa2IrO4", "space_group": "I-4", "property": "magnetic ground state among collinear orders", "method": {"name": "r²SCAN", "program": "The DFT code, and the DFT code for spin–orbit coupling, in r²SCAN's locally collinear form", "known_error": "On insulators without a U in our tests, it told rightly whether a magnet has a net moment or is an antiferromagnet in 124 of 135, missed measured ordered moments by 0.4 μB on average, and gave an order to 9 of 22 that really have none. Its competing phases and elements may have used any of our builds. Put on one zero, their energies agreed within 0.13 meV per atom in nine of ten, but about one magnetic run in fifty ended in another state."}, "notes": ["The moments are spins alone, and a site's is that within a sphere whose radius is about 0.4 of its atom's shortest bond. That holds only a third to three quarters of a 4d or 5d ion's spin.", "The values with spin–orbit coupling rest on a further run, with no atom moved and the spins started along c. All the others leave it out.", "The magnetic orders were compared without spin–orbit coupling, which is strong on Ir, and can change which is lowest."], "caution": "Some of these results are doubtful; see the notes after them.", "structure": {"cell": {"a": 5.86, "c": 6.936}, "sites": [["K", "2a", 0, 0, 0], ["Na", "2b", 0, 0, 0.5], ["Na", "2c", 0, 0.5, 0.25], ["Ir", "2d", 0, 0.5, 0.75], ["O", "8g", 0.2057, 0.2613, 0.7355]], "relaxed_in": "r²SCAN", "starting_structure": "a calculated one from the Alexandria database"}, "values": {"magnetic_order": "ferromagnetic", "kind_of_order_is_decided_in_this_method": true, "net_moment_μB_per_formula_unit": 2.0, "magnetisation_T": 0.2, "site_moments_μB": {"Ir": 0.67, "O": 0.21}, "with_spin_orbit": {"sizes_of_spin_moments_μB": {"Ir": 0.61, "O": 0.2}, "net_spin_moment_μB_per_formula_unit": 1.83}, "without_it_on_the_same_k_points": {"sizes_of_spin_moments_μB": {"Ir": 0.67, "O": 0.22}, "net_spin_moment_μB_per_formula_unit": 2.0}, "list_of_orders": [{"order": "parallel spins", "energy_meV_per_magnetic_atom": 0}, {"order": "spins opposed in half of the Ir–Ir pairs at 5.40 Å, all at 5.86 Å and all at 6.94 Å", "energy_meV_per_magnetic_atom": 2.4}, {"order": "spins opposed in half of the Ir–Ir pairs at 5.40 Å, all at 5.86 Å and none at 6.94 Å", "energy_meV_per_magnetic_atom": 2.4}, {"order": "spins opposed in half of the Ir–Ir pairs at 5.40 Å, half at 5.86 Å and all at 6.94 Å", "energy_meV_per_magnetic_atom": 2.7}, {"order": "spins opposed in all of the Ir–Ir pairs at 5.40 Å, none at 5.86 Å and none at 6.94 Å", "energy_meV_per_magnetic_atom": 5.9}]}, "ground_state": {"method": "r²SCAN", "program": "The DFT code, and the DFT code for spin–orbit coupling, in r²SCAN's locally collinear form", "energy_above_hull_meV_per_atom": 101}, "notes_on_the_results": {"notes": ["By their coarse meshes of k-points, the list's energies can be several meV off.", "This is the lowest state found from eight collinear starts. The list's distances and energies, per Ir, are from rougher runs with fewer k-points, on the structure relaxed from parallel spins. With the full k-points, and relaxed only where that promised a gain, the best other state (spins opposed in half of the pairs at 5.40 Å, all at 5.86 Å and none at 6.94 Å) lies 2.5 meV per Ir higher. The list leaves out further states, from +2.9 up.", "Without a U, the gap in r²SCAN of a compound with moments on an open d shell can be several times too narrow.", "The two runs' gaps are 0.22 eV with the coupling and 0.26 eV without it. The gap with the coupling is given as it stands, so its difference from the ground state's own gap includes the change of PAW data.", "With spin–orbit coupling, Ir's spin density can point many ways within each atom, and r²SCAN has no unique form for that. The run with it takes the locally collinear form, which follows the spin's direction at each point. The gap and Ir's spin can depend strongly on that choice, and on the code. The projected form, which is the DFT code's default and takes only the spin along one axis, tends to give narrower gaps, and the multicollinear form wider ones. None is known to be the most accurate.", "The integral of the spin density's size, whatever its direction, is 2.13 μB per formula unit with the coupling and 2.19 without it."]}}